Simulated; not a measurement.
{"formula": "PrNdN2", "space_group": "R-3m", "property": "refractive index and optical absorption", "method": {"name": "r²SCAN by independent particles, moved to HSE06's gap, without excitons, local fields, phonons or spin–orbit coupling", "program": "our DFT code", "known_error": "We have no test with 4f electrons held in the core, and in our tests on 54 other crystals with direct gaps over 1.2 eV, it missed the refractive index measured below the gap by 3% on average."}, "notes": ["The onsets share the error of HSE06's gap. In our tests on six semiconductors with 4f electrons in the core, HSE06's gap was narrower than the measured one, mostly an edge of absorption, by 0.35 eV on average and by up to 0.6.", "Coordinates of k are in the reciprocal axes of the conventional cell.", "The remaining notes are on the crystal's structure and ground state.", "Pr and Nd are calculated as trivalent, with their 4f electrons held in the core, so those moments and levels are left out. Their PAW files are pslibrary's, regenerated with an added f projector that was set by agreement with VASP."], "caution": "Some of these results are doubtful; see the notes after them.", "values": {"refractive_index_at_long_wavelengths": 3.87, "electronic_permittivity": 15.0, "refractive_index_at_589_nm": 2.66, "birefringence_at_long_wavelengths": 0.006, "birefringence_at_589_nm": 0.002, "abbe_number": null, "onset_of_direct_absorption_at_1_per_μm_eV": 0.67, "onset_above_band_gap_eV": 0.11, "onset_of_direct_absorption_at_10_per_μm_eV": 0.72, "direct_absorption_at_589_nm_per_μm": 24, "efficiency_of_an_ideal_solar_cell_0.5_μm_thick_by_direct_absorption_percent": 16.4}, "structure": {"cell": {"a": 3.668, "c": 17.965}, "sites": [["Pr", "3a", 0, 0, 0], ["Nd", "3b", 0, 0, 0.5], ["N", "6c", 0, 0, 0.2491]], "relaxed_in": "r²SCAN", "starting_structure": "a calculated one from the Alexandria database"}, "ground_state": {"method": "r²SCAN", "program": "our DFT code", "energy_above_hull_meV_per_atom": 2, "magnetic_order_without_4f_moments": "none"}, "notes_on_the_results": {"notes": ["Every transition is moved up by 0.48 eV, which makes the least direct gap 0.67 eV, as in HSE06. The band gap in HSE06 is 0.56 eV, and without phonons nothing is absorbed between the two.", "The transition across r²SCAN's least direct gap, at the zone-boundary point k = (0, 0.5, 1), is allowed: its Kane energy 2|p|²/m is 2.35 eV, as a mean over polarisations (2.3 across c and 2.4 along c). That is summed over the 2 transitions within about 0.03 eV of the lowest.", "Up to 8 eV, the mean ε₂, smoothed by 0.1 eV, has a peak of 13 at 0.9 eV.", "Light of 589 nm lies above the direct gap, so the index there is the real part of a complex one, which we haven't tested and which can change fast with the wavelength. The mean index doesn't rise from 656 nm to 486, where it is 2.74 and 2.56, so it has no Abbe number.", "Sunlight (AM1.5G) offers 64.4 mA/cm² above the band gap of 0.56 eV, of which a film 500 nm thick on a mirror, with no reflection at its front, absorbs 61.1 by direct transitions. With only the radiative loss of a perfect absorber with that gap, a film's efficiency would be 16.4%. That is as uncertain as the absorption near the edge.", "The shift exceeds the gap that it corrects, so the strength of the absorption near the edge is uncertain. The 4f electrons of Pr and Nd are held in the core, so every transition from or to them is missing, and the real crystal can absorb light below these onsets.", "The remaining notes are on the crystal's structure and ground state.", "In r²SCAN, a gap as narrow as this crystal's is often half the real one, or less."]}, "run_times": {"this_property": ["Our DFT code, HSE06 single point (4 atoms, 256 k-points): 24 s on 16 vCPUs (Intel Xeon).", "Our DFT code, HSE06 single point with band energies (4 atoms, 256 k-points, bands at 5 k-points): 38 s on 16 vCPUs (AMD EPYC).", "Our DFT code, r²SCAN single point with independent-particle optics, 2 runs (4 atoms, 500 k-points): 7 s (1 k-point for the optics, 16 empty bands) and 7.7 min (25 empty bands, k·p interpolation between the k-points) on 4 vCPUs (Intel Xeon).", "Together these used 48 vCPU-minutes."]}}